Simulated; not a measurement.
{"formula": "Na6NiCl8", "space_group": "Fm-3m", "property": "refractive index and optical absorption", "method": {"name": "r²SCAN+U by independent particles, moved to HSE06's gap, without excitons, local fields, phonons or spin–orbit coupling", "program": "dft", "known_error": "We have no test on magnets, and in our tests on 54 other crystals with direct gaps over 1.2 eV, it missed the refractive index measured below the gap by 3% on average."}, "notes": ["In a magnet one shift for all transitions is crude, and those within an ion's own shell, which colour many such crystals, are missing.", "The onsets share the error of HSE06's gap. In our tests on 44 magnetic insulators of 3d metals, HSE06 missed the measured gap, mostly an edge of absorption, by 0.7 eV on average, and was usually too wide.", "The remaining notes are on the crystal's structure and ground state.", "In our tests on five chlorides and bromides, the gap in r²SCAN with a U was up to 1.5 eV too narrow.", "r²SCAN+U can choose the wrong magnetic order, or give one to a crystal that really has none."], "caution": "Some of these results are doubtful; see the notes after them.", "structure": {"cell": {"a": 11.102}, "sites": [["Na", "24d", 0, 0.25, 0.25], ["Ni", "4a", 0, 0, 0], ["Cl", "8c", 0.25, 0.25, 0.25], ["Cl", "24e", 0.2215, 0, 0]], "relaxed_in": "r²SCAN+U (U = 2.4 eV on Ni)", "starting_structure": "a calculated one, made by putting other elements into a structure from the Materials Project or the Crystallography Open Database and relaxing it with the learned potential PET-OMat"}, "values": {"refractive_index_at_long_wavelengths": 1.6, "electronic_permittivity": 2.58, "refractive_index_at_589_nm": 1.62, "abbe_number": 44, "onset_of_direct_absorption_at_1_per_μm_eV": 4.82, "onset_above_band_gap_eV": 0.18, "onset_of_direct_absorption_at_10_per_μm_eV": 5.19, "direct_absorption_at_589_nm_per_μm": 0, "efficiency_of_an_ideal_solar_cell_0.5_μm_thick_by_direct_absorption_percent": 0.0}, "ground_state": {"method": "r²SCAN+U", "program": "dft", "energy_above_hull_meV_per_atom": 6, "magnetic_order": "antiferromagnetic"}, "notes_on_the_results": {"notes": ["Every transition is moved up by 1.06 eV, which makes the least direct gap 4.70 eV, as in HSE06. The band gap in HSE06 is 4.64 eV, and without phonons nothing is absorbed between the two.", "The transition across r²SCAN+U's least direct gap is forbidden or nearly so: its Kane energy 2|p|²/m is under 0.01 eV. The first transition at that point whose mean Kane energy is 1 eV or more lies 2.30 eV higher.", "Up to 12 eV, the mean ε₂, smoothed by 0.1 eV, has peaks of 0.68 at 5.3 eV, 0.51 at 6.1 eV, 0.98 at 7.0 eV and 4.9 at 10.8 eV.", "The order of its spins splits polarisations that the given structure makes alike, so the spread of the onsets is unsure, and the birefringence may owe something to that order.", "The remaining notes are on the crystal's structure and ground state.", "The spins lie 7.9 Å or more apart and hardly couple, so they would be paramagnetic at all but the lowest temperatures."]}, "run_times": {"this_property": ["HSE06 single point with band energies (30 atoms, 8 k-points, bands at 3 k-points, spin-polarised): 45 s on 16 vCPUs (Intel Xeon).", "r²SCAN+U single point with independent-particle optics (30 atoms, 64 k-points, 265 bands, k·p interpolation between the k-points, spin-polarised): 2.0 min on 16 vCPUs (Intel Xeon).", "r²SCAN+U single point with independent-particle optics (30 atoms, 64 k-points, 1 k-point for the optics, 75 empty bands, spin-polarised): 56 s on 16 vCPUs (Intel Xeon).", "Together these used 59 vCPU-minutes."]}}